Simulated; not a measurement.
{"formula": "KGdZnSe3", "space_group": "Cmcm", "property": "relaxed structure and formation energy", "method": {"name": "r²SCAN+rVV10", "program": "dft"}, "notes": ["A learned potential took the relaxation's first steps, and DFT finished it. No distortion of lower symmetry was looked for, except any that an order of spins or orbitals brings, so the crystal may be unstable against one.", "The hull is built from a list of measured and predicted phases of these elements, in the same method. Most of those were relaxed by a learned potential and then loosely by DFT, which in a few left the potential's cell as it was.", "A label such as Se1 counts that element's sites, in the structure's order.", "The formation energy is relative to bcc K, ferromagnetic hcp Gd, hcp Zn and trigonal Se.", "Our list of phases has no other structure of this formula, so none was compared.", "Its gap is called direct or indirect in the zone of the magnetic cell, which is twice as large as the crystal's primitive cell and folds its bands.", "The gap in r²SCAN+rVV10 is typically 20 to 30% too narrow, by our tests.", "r²SCAN+rVV10 can choose the wrong magnetic order, or give one to a crystal that really has none."], "values": {"formation_energy_eV_per_atom": -1.605, "energy_above_hull_meV_per_atom": 19, "cohesive_energy_eV_per_atom": 4.11, "band_gap_eV": 2.54, "gap_is_direct": true, "least_direct_gap_eV": 2.54, "density_g_per_cm3": 5.09, "volume_Å3_per_atom": 27.13, "magnetic_order": "antiferromagnetic", "kind_of_order_is_decided_in_this_method": true, "net_moment_μB_per_formula_unit": 0.0, "dimensions_of_bonding": 3, "is_polar": false, "nearest_neighbours_Å": {"Zn–Se": 2.42, "Gd–Se": 2.88, "K–Se": 3.31}, "neighbours": {"K": "8 Se (2 at 3.31, 4 at 3.39 and 2 at 3.84 Å) and 2 Zn at 3.73 Å [1 more Se at 4.60 Å]", "Gd": "6 Se (4 at 2.88 and 2 at 2.90 Å) [GdSe₆ octahedron]", "Zn": "4 Se (2 at 2.42 and 2 at 2.55 Å) [ZnSe₄ tetrahedron]", "Se1": "2 Zn at 2.55 Å (108° apart), 2 Gd at 2.90 Å and 2 K at 3.31 Å", "Se2": "1 Zn at 2.42 Å, 2 Gd at 2.88 Å and 3 K (2 at 3.39 and 1 at 3.84 Å)"}, "shortest_distances_of_other_pairs_Å": {"Gd–Zn": 3.48}, "lowest_mixture_of_other_formulas": [{"formula": "KGdSe2", "space_group": "R-3m", "share_of_atoms": 0.667, "formation_energy_eV_per_atom": -2.023, "structure_is_by_analogy": true}, {"formula": "ZnSe", "space_group": "F-43m", "share_of_atoms": 0.333, "formation_energy_eV_per_atom": -0.828, "structure_is_from": "the Materials Project"}], "energy_above_that_mixture_meV_per_atom": 19}, "structure": {"cell": {"a": 4.128, "b": 14.38, "c": 10.968}, "sites": [["K", "4c", 0, 0.2537, 0.25], ["Gd", "4a", 0, 0, 0], ["Zn", "4c", 0, 0.5381, 0.25], ["Se", "4c", 0, 0.9339, 0.25], ["Se", "8f", 0, 0.3694, 0.5655]], "relaxed_in": "r²SCAN+rVV10", "before_relaxation": {"source": "a calculated one from the Alexandria database", "space_group": "Cmcm", "cell": {"a": 4.172, "b": 14.933, "c": 11.101}, "sites": [["K", "4c", 0, 0.251, 0.25], ["Gd", "4a", 0, 0, 0], ["Zn", "4c", 0, 0.5343, 0.25], ["Se", "4c", 0, 0.9332, 0.25], ["Se", "8f", 0, 0.3744, 0.5663]]}}, "notes_on_the_results": {"notes": ["Through its 6 Se, Gd shares edges with 2 Gd and 4 Zn, and corners with 2 Gd (Gd–Se–Gd 142°). Through its 4 Se, Zn shares edges with 4 Gd, and corners with 2 Zn (Zn–Se–Zn 108°). That count leaves out K."], "on_the_method": {"known_error": "On compounds with a large volume per atom in our tests, it missed measured formation enthalpies by 0.06 eV per atom and volumes by 1.7% on average. Its competing phases and elements may have used any of our builds. Put on one zero, their energies agreed within 0.13 meV per atom in nine of ten, but about one magnetic run in fifty ended in another state."}}, "run_times": {"relaxation_and_ground_state": ["The learned potential PET-OMat, first guess at the structure, which DFT may not use (12 atoms): 9 s on 4 vCPUs (AMD EPYC).", "r²SCAN+rVV10 single point, 3 runs (12 atoms, 48 k-points, spin-polarised): from 26 s to 31 s (light settings) on 4 vCPUs (Intel Xeon), summing to 85 s.", "r²SCAN+rVV10 single point, 10 runs (spin-polarised): from 10 s (24 atoms, 24 k-points, light settings) to 60 s (24 atoms, 72 k-points) on 16 vCPUs (Intel Xeon), summing to 3.4 min.", "r²SCAN+rVV10 relaxation (12 atoms, 48 k-points, spin-polarised, 6 steps): 25 s on 16 vCPUs (Intel Xeon).", "r²SCAN+rVV10 single point with band energies, 2 runs (24 atoms, 72 k-points, spin-polarised): 43 s (bands at 19 k-points) and 84 s (bands at 68 k-points) on 16 vCPUs (Intel Xeon).", "Together these used 1.7 vCPU-hours."]}}